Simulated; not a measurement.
{"material": "amorphous Zr₇₇Ge₅Te₁₈ oxide", "nominal_atomic_percent": {"Ge": 1.67, "O": 66.67, "Te": 6.0, "Zr": 25.67}, "how_its_cells_were_made": "The learned potential PET-MAD-S 1.6 cooled 6 melts of about 100 atoms (starting temperature 3300 to 4100 K) at 73 to 240 K/ps, with its pressure corrected to DFT's, to 45% of their starting temperature, and then to 300 K in a few ps. VASP, in r²SCAN+rVV10 without spin, then relaxed each glass's atoms and volume at 0 K. Springs kept the hot anions from pairing. So fast a quench leaves more disorder than a real glass has, and the composition may really crystallise or unmix.", "cell": "Number 2 of 6. One cell's values scatter about the glass's.", "atoms_in_the_cell": {"Ge": 1, "O": 66, "Te": 6, "Zr": 26}, "structure": {"method": "A learned potential's quench, last relaxed in r²SCAN+rVV10 by our DFT code.", "cubic_cell_side_angstrom": 10.972, "positions_angstrom": {"Ge": [[6.42, 6.74, 7.32]], "O": [[10.33, 6.98, 4.09], [10.03, 3.28, 2.08], [0.49, 8.61, 10.15], [4.18, 10.51, 0.2], [5.36, 9.91, 7.27], [0.34, 4.06, 8.07], [4.68, 1.12, 5.35], [4.79, 4.75, 1.75], [6.96, 8.17, 8.56], [0.9, 7.23, 7.89], [2.61, 8.67, 6.54], [8.89, 6.52, 9.5], [5.69, 6.97, 2.74], [5.38, 5.65, 9.82], [1.05, 8.5, 1.85], [2.48, 3.24, 5.22], [10.88, 4.3, 4.52], [0.12, 9.63, 7.05], [3.64, 5.66, 4.12], [0.58, 0.07, 9.48], [7.29, 7.88, 6.19], [7.05, 2.96, 10.39], [1.61, 0.74, 0.97], [6.32, 10.93, 9.6], [7.14, 5.26, 7.89], [8.85, 9.96, 10.02], [9.81, 6.4, 6.63], [2.85, 7.85, 9.6], [9.22, 0.54, 5.21], [3.16, 10.51, 8.8], [8.44, 8.87, 3.69], [9.87, 1.34, 0.07], [9.83, 10.92, 2.58], [2.92, 5.05, 7.41], [1.85, 2.19, 8.97], [0.62, 5.96, 10.39], [0.97, 1.18, 3.83], [7.11, 1.74, 3.84], [4.62, 8.38, 4.87], [2.31, 0.53, 5.97], [3.66, 8.01, 1.34], [9.58, 4.09, 10.08], [6.17, 9.69, 2.81], [7.3, 0.8, 1.43], [4.57, 1.08, 2.41], [4.69, 7.15, 7.67], [5.58, 5.97, 5.73], [8.47, 3.72, 5.9], [10.96, 1.8, 6.93], [7.55, 5.9, 4.04], [8.94, 1.75, 8.65], [3.29, 10.43, 3.78], [9.33, 8.26, 1.07], [5.0, 3.19, 3.82], [7.24, 6.14, 0.47], [6.85, 1.45, 7.03], [4.1, 2.49, 7.6], [0.87, 3.39, 0.23], [2.3, 3.1, 2.69], [6.06, 8.5, 0.17], [1.66, 6.43, 5.3], [1.4, 5.47, 1.94], [0.34, 9.36, 4.55], [6.79, 10.1, 5.18], [3.73, 2.55, 10.9], [3.2, 5.76, 0.03]], "Te": [[10.54, 10.16, 10.91], [5.47, 2.54, 6.33], [10.55, 4.73, 0.83], [5.03, 9.54, 9.67], [6.09, 2.23, 2.32], [7.21, 9.73, 7.03]], "Zr": [[0.3, 7.77, 5.91], [3.59, 6.06, 8.99], [1.57, 9.22, 8.44], [7.4, 4.87, 9.87], [3.04, 1.62, 4.0], [10.58, 5.87, 8.58], [8.87, 1.98, 6.59], [2.09, 3.15, 7.2], [3.88, 10.12, 5.78], [5.15, 6.56, 0.83], [1.8, 7.36, 0.47], [4.34, 9.81, 2.17], [8.03, 7.97, 10.6], [3.61, 6.85, 5.81], [10.78, 2.36, 9.32], [7.96, 10.89, 3.44], [2.73, 0.93, 10.31], [10.33, 8.61, 2.89], [1.67, 4.81, 3.93], [5.55, 5.15, 3.77], [0.09, 1.57, 2.03], [2.98, 3.96, 1.0], [7.8, 1.15, 10.38], [0.34, 0.18, 5.57], [6.66, 8.07, 4.14], [9.25, 5.35, 4.99]]}}, "density": {"method": "The volume that VASP's r²SCAN+rVV10 gave after the learned potential's quench.", "known_error": "It was 4% from the measured density (root mean square) in 45 oxide glasses and dense films.", "g_per_cm3": 5.36}, "thermal_conductivity": {"method": "Calculated by the harmonic theory of Allen and Feldman, in r²SCAN+rVV10 without spin, by our plane-wave PAW DFT code. That relaxed the cell's atoms again at its volume, to 0.003 eV/Å, and found its force constants by perturbation theory, at 500 eV and Γ. They were interpolated to 4×4×4 wavevectors, with the long-ranged forces of the Born charges. A mode's diffusivity sums its couplings to the others by the heat flux, and we gave that sum's delta function a Gaussian's standard deviation of 1.1 meV, which is four spacings of the lower half of the modes. The modes have Bose–Einstein statistics, and the structure is frozen at every temperature. Anharmonicity, the long free paths of sound waves, any electrons' heat and a film's interfaces are left out.", "known_error": "It usually reads low, and it failed its check on films. For about 55 bulk oxide glasses at room temperature, it gave a median 0.8 of the measured value, and 0.65 to 1.1 for eight in ten. About a quarter of those were measured as diffusivities, which we multiplied by our own heat capacities. For 19 oxide and nitride films the median was 0.8 too, but that range was 0.5 to 1.6, and it predicted the changes between one laboratory's films no better than assuming none. In–Zn and In–Ga–Zn oxides read 0.45 to 0.75, and no oxide of Hf or Zr could be checked. Other temperatures are nearly unchecked, and the cold values can be much lower still, as Si₃N₄'s was at 100 K.", "at_300_k_w_per_m_k": 0.89, "along_x_y_and_z_at_300_k_w_per_m_k": [0.882, 0.841, 0.947], "by_temperature_w_per_m_k": {"100 K": 0.445, "150 K": 0.622, "200 K": 0.745, "250 K": 0.83, "300 K": 0.89, "400 K": 0.964, "500 K": 1.0, "600 K": 1.03}}, "dielectric_response": {"method": "Perturbation theory in r²SCAN+rVV10 by our DFT code, on a shifted 2×2×2 mesh, with the ions' part from the harmonic modes at Γ. One soft mode can dominate that part in a cell.", "known_error": "These weren't themselves checked against measurements. In 356 oxide cells both constants were a median 2% above those of a method in VASP, whose static constant erred by about 25% against measured oxides. That one was 1.6 to 1.8 times too high for five of nine films with much La or Zr, and only 0.4 to 0.6 of the four highest measured constants, those of Nb₂O₅, SrTa₂O₆, LaLuO₃ and a bismuth borate.", "electronic_dielectric_constant": 4.57, "static_dielectric_constant": 22.3, "mean_born_charges_e": {"Ge": 3.88, "O": -2.51, "Te": 4.36, "Zr": 5.22}}, "notes_on_the_results": {"remarks": ["1 of the 6 melts showed Bragg peaks at first, and ended amorphous only when cooled again, faster."]}, "run_times": ["r²SCAN+rVV10 relaxation, perturbation theory with a field and Allen–Feldman sums in our DFT code (99 atoms): 659 s on 16 vCPUs (AMD EPYC)."]}